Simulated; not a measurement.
{"formula": "TaMnRuAl", "space_group": "F-43m", "property": "magnetic ground state among collinear orders", "method": {"name": "r²SCAN", "program": "dft", "known_error": "On metals of V to Ni other than oxides and halides in our tests, it told rightly whether a magnet has a net moment or is an antiferromagnet in 82 of 96, made strong magnets' net moments 14% too large on average, and gave moments to 13 of 22 that have no magnetic order. Its competing phases and elements may have used any of our builds. Put on one zero, their energies agreed within 0.13 meV per atom in nine of ten, but about one magnetic run in fifty ended in another state."}, "notes": ["The moments are spins alone, and a site's is that within a sphere whose radius is about 0.4 of its atom's shortest bond.", "The values with spin–orbit coupling rest on a further run, with no atom moved and the spins started along c. All the others leave it out.", "Plain r²SCAN's moments in the antiferromagnetic metals that we tested were about right where the measured ones are large, but 1 to 2 μB too high where those are about 2 μB or less. Plain r²SCAN also gives moments, small or large, to many metals that have no magnetic order."], "caution": "Some of these results are doubtful; see the notes after them.", "values": {"magnetic_order": "antiferromagnetic", "kind_of_order_is_decided_in_this_method": false, "net_moment_μB_per_formula_unit": 0.0, "site_moments_μB": {"Mn": [1.51, -1.51]}, "with_spin_orbit": {"sizes_of_spin_moments_μB": {"Mn": 1.52}}, "without_it_on_the_same_k_points": {"sizes_of_spin_moments_μB": {"Mn": 1.51}}, "list_of_orders": [{"order": "parallel spins", "energy_meV_per_magnetic_atom": 0}, {"order": "the ground state's order (spins opposed in 2/3 of the Mn–Mn pairs at 4.29 Å and 1/3 at 6.07 Å)", "energy_meV_per_magnetic_atom": 19.5}, {"order": "spins opposed in 2/3 of the Mn–Mn pairs at 4.29 Å and none at 6.07 Å", "energy_meV_per_magnetic_atom": 28}, {"order": "spins opposed in half of the Mn–Mn pairs at 4.29 Å and all at 6.07 Å", "energy_meV_per_magnetic_atom": 45}]}, "structure": {"cell": {"a": 6.081}, "sites": [["Ta", "4a", 0, 0, 0], ["Mn", "4c", 0.25, 0.25, 0.25], ["Ru", "4d", 0.75, 0.75, 0.75], ["Al", "4b", 0.5, 0.5, 0.5]], "relaxed_in": "r²SCAN", "starting_structure": "a calculated one from the Open Quantum Materials Database"}, "ground_state": {"method": "r²SCAN", "program": "dft", "energy_above_hull_meV_per_atom": 94}, "notes_on_the_results": {"notes": ["By their coarse meshes of k-points, the list's energies can be several meV off.", "The magnetic order is undecided, since the lowest states are too close to rank with confidence. One of them has a net moment of 1.0 μB per formula unit, and the values are for another. Spins are opposed in 2/3 of the Mn–Mn pairs at 4.30 Å and in 1/3 at 6.08 Å.", "This is the lowest state found from eight collinear starts. The list's distances and energies, per Mn, are from rougher runs with fewer k-points, on the structure relaxed from parallel spins. With the two compared states relaxed and with the full k-points, this state lies 2.4 meV per Mn below parallel spins. The list leaves out the state without moments, which lies at +134.", "In its magnetic order, a distortion strains the crystal by up to 2.1%, which is averaged out in the structure that is given."]}}